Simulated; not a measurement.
{"formula": "Sr2PbTiO6", "space_group": "P2_1/c", "property": "electric field gradients and quadrupole couplings", "method": {"name": "r²SCAN", "program": "dft", "known_error": "In our tests on 74 crystals, 83 quadrupole couplings of various elements lay typically 10% from the measured ones, and within 25% four times in five, though small ones can be far off."}, "notes": ["The gradients are for atoms at rest. Vzz is the tensor's principal value of largest size. A coupling is the size of eQVzz/h, for the isotope's tabulated quadrupole moment Q (Stone, IAEA, INDC(NDS)-0833, 2021). A site's number counts its element's sites in the structure's order.", "Spin–orbit coupling is left out, which can move the gradients at and beside Pb. In our tests it moved some heavy elements' by next to nothing, and Bi's in Bi₂Se₃ by over half.", "We haven't compared a gradient at Pb with measurement, so the known error doesn't cover it.", "The remaining notes are on the crystal's structure and ground state.", "The gap in r²SCAN is typically 20 to 30% too narrow, by our tests."], "values": {"sites": {"Sr": {"Vzz_1e21_V_per_m2": -4.41, "asymmetry": 0.6, "isotope": "87Sr", "quadrupole_coupling_size_MHz": 32.5, "highest_NQR_line_MHz": 5.26}, "Pb": {"Vzz_1e21_V_per_m2": 2.04, "asymmetry": 0.41}, "Ti": {"Vzz_1e21_V_per_m2": 0.29, "asymmetry": 0.56, "Vzz_axis": "at 59° to its shortest bond (to O)", "isotope": "49Ti", "quadrupole_coupling_size_MHz": 1.72, "highest_NQR_line_MHz": 0.356}, "O1": {"Vzz_1e21_V_per_m2": 7.72, "asymmetry": 0.07, "isotope": "17O", "quadrupole_coupling_size_MHz": 4.78, "highest_NQR_line_MHz": 1.43}, "O2": {"Vzz_1e21_V_per_m2": 7.67, "asymmetry": 0.12, "isotope": "17O", "quadrupole_coupling_size_MHz": 4.75, "highest_NQR_line_MHz": 1.42}, "O3": {"Vzz_1e21_V_per_m2": 7.71, "asymmetry": 0.13, "isotope": "17O", "quadrupole_coupling_size_MHz": 4.77, "highest_NQR_line_MHz": 1.43}}}, "structure": {"cell": {"a": 5.717, "b": 5.737, "c": 9.888, "beta": 125.14}, "sites": [["Sr", "4e", 0.2563, 0.0298, 0.7503], ["Pb", "2a", 0, 0, 0], ["Ti", "2d", 0.5, 0, 0.5], ["O", "4e", 0.1936, 0.0147, 0.2623], ["O", "4e", 0.2639, 0.7049, 0.0353], ["O", "4e", 0.3337, 0.2277, 0.0372]], "relaxed_in": "r²SCAN", "starting_structure": "a calculated one from the Alexandria database"}, "ground_state": {"method": "r²SCAN", "program": "dft", "energy_above_hull_meV_per_atom": 33, "magnetic_order": "none"}, "run_times": {"this_property": ["r²SCAN single point with electric field gradients (20 atoms, 150 k-points): 9 s on 16 vCPUs (AMD EPYC)."]}}